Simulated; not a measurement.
{"formula": "Ti2FeNi", "space_group": "P4/mmm", "property": "electric field gradients and quadrupole couplings", "method": {"name": "r²SCAN", "program": "our DFT code", "known_error": "In our tests on 74 crystals, none a known magnet or with a U, 83 quadrupole couplings lay typically 10% from the measured ones, but small ones can be far off, and in four salts with nearly degenerate d orbitals Fe's Mössbauer splittings were mostly 1.6 to 3 times too large."}, "notes": ["The gradients are for atoms at rest. Vzz is the tensor's principal value of largest size. A coupling is the size of eQVzz/h, for the isotope's tabulated quadrupole moment Q (Stone, IAEA, INDC(NDS)-0833, 2021).", "The gradient at Ni is less sure than the known error says. In our repeats of gradients over 0.3 × 10²¹ V/m² that passed our other checks, our DFT code's and VASP's sizes differed by over a quarter at 17 of 48 sites of Ni and 12 of 44 of Ir, against 4% of all others.", "The gradients are those of the magnetic state, whose order, uneven filling of the orbitals or slight distortion can give a site a gradient or an asymmetry that the structure's symmetry forbids. Where it makes a site's atoms differ, the largest is given. An NQR line leaves out the hyperfine field of that order, which would split it.", "The remaining notes are on the crystal's structure and ground state.", "r²SCAN puts the magnetic metals Cr, Fe and Co too low in energy beside many of their compounds, so one that has been made can seem unstable, most of all where that element is among its competing phases.", "r²SCAN can give a metal moments that are too large, or that the real one lacks, and can choose the wrong order."], "caution": "Some of these results are doubtful; see the notes after them.", "values": {"sites": {"Ti": {"Vzz_1e21_V_per_m2": 0.65, "asymmetry": 0.0, "Vzz_axis": "along c", "isotope": "49Ti", "quadrupole_coupling_size_MHz": 3.87, "highest_NQR_line_MHz": 0.829}, "Fe": {"Vzz_1e21_V_per_m2": 0.69, "asymmetry": 0.0}, "Ni": {"Vzz_1e21_V_per_m2": -0.59, "asymmetry": 0.0, "isotope": "61Ni", "quadrupole_coupling_size_MHz": 2.3, "highest_NQR_line_MHz": 1.15}}}, "structure": {"cell": {"a": 3.006, "c": 5.897}, "sites": [["Ti", "2g", 0, 0, 0.2451], ["Fe", "1c", 0.5, 0.5, 0], ["Ni", "1d", 0.5, 0.5, 0.5]], "relaxed_in": "r²SCAN", "starting_structure": "a calculated one from the Alexandria database"}, "ground_state": {"method": "r²SCAN", "program": "our DFT code", "energy_above_hull_meV_per_atom": 21, "magnetic_order": "ferromagnetic", "kind_of_order_is_decided_in_this_method": false}, "notes_on_the_results": {"notes": ["At Fe and Ni, a coarser mesh of k-points may change the gradient by up to a quarter, or by 0.04 × 10²¹ V/m² where it is small.", "The remaining notes are on the crystal's structure and ground state.", "The magnetic order is undecided, since the lowest states are too close to rank with confidence."]}, "run_times": {"this_property": ["Our DFT code, r²SCAN single point with electric field gradients, 2 runs (4 atoms, spin-polarised): 39 s (7,200 k-points) and 77 s (18,772 k-points) on 16 vCPUs (AMD EPYC)."]}}